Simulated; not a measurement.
{"title": "NH₃(g) → NH₂* + H*, at two bonded surface atoms (bare Al and bare N) on AlN(10-10)", "sort": "dissociative adsorption", "process": "epitaxy on AlN from the vapour, or its doping, pretreatment or contamination", "equation": "NH₃(g) → NH₂* + H*", "surface": "AlN(10-10): the unreconstructed m-plane. It is clean. The site is two bonded surface atoms (Al and N), which are bare. In the equation, * marks a group on the surface.", "molecules": ["ammonia"], "series": [{"series": "dissociative adsorption, as the crystal changes (reaction: NH₃(g) → NH₂* + H*; face: (10-10); cover of the other sites: none; site: two bonded surface atoms)", "what_changes": "the crystal", "here": "AlN, at two bonded surface atoms (bare Al and bare N)"}, {"series": "dissociative adsorption, as the reaction changes (crystal: AlN; face: (10-10); cover of the other sites: none; at two bonded surface atoms (bare Al and bare N))", "what_changes": "the reaction", "here": "NH₃(g) → NH₂* + H*"}, {"series": "dissociative adsorption, as the face changes (reaction: NH₃(g) → NH₂* + H*; crystal: AlN; cover of the other sites: none)", "what_changes": "the face", "here": "(10-10), at two bonded surface atoms (bare Al and bare N)"}, {"series": "dissociative adsorption, as the site changes (reaction: NH₃(g) → NH₂* + H*; crystal: AlN; face: (10-10); cover of the other sites: none)", "what_changes": "the site", "here": "at two bonded surface atoms (bare Al and bare N)"}], "method": {"slab": "The slab has 6 atomic layers, and was built at the bulk's r²SCAN+rVV10 lattice constants. Its lowest two layers are held, as is the underside's ending of H. The top's reconstruction and cover were chosen, and weren't tested against others. For this record DFT relaxed all but the 48 held atoms of the slab's 112 (Al₄₈N₄₈H₁₆), in a periodic cell of 12.42 by 9.95 Å at 90° (1.23 nm²) that is 22.5 Å high.", "dft": "Plane-wave PAW DFT in our DFT code, with a cutoff of 510 eV (around which the plane waves fade out), a 2×2 mesh of k-points shifted from Γ by 0.5 and 0.5 of a step, Gaussian smearing of 0.02 eV and a dipole correction. Each gas is one molecule in a box, at the same cutoff. Structures were converged on r²SCAN+rVV10's own forces, to 0.03 eV/Å unless a doubt says otherwise, by our optimiser, in which a learned potential only chooses the next point. Each energy is then a single point with a search for lower electronic states, magnetic ones included. The values in HSE06-D3(BJ), rev-vdW-DF2, RPBE and ωB97M-V are such single points on r²SCAN+rVV10's structures, and not those methods' own minima or saddles. RPBE has no dispersion term, so can put a state that dispersion binds, as it does a large adsorbed molecule, far too high.", "search": "Paths were searched with the potential PET-MAD (PET-MAD-S 1.6, learned from r²SCAN without spin), with D3(BJ) added. From 2 choices of reacting atoms it relaxed 100 poses with the bonds half made, tried to climb from 12 of them to saddles, and drove the bonds from 10 other starts, and found 15 paths, repeats included. The choices were of these sorts: NH₂ goes to the Al atom and H to the N atom; NH₂ goes to the N atom and H to the Al atom. One of the lowest paths was then tried in DFT. Each saddle has a negative curvature in DFT, and was followed down on both sides. A lower path, or another reaction altogether, may exist. Any barrier between the gas and the path's start wasn't searched for in DFT.", "zero_point_terms": "They are harmonic, from the vibrations of 10 atoms at and around the reacting bonds, with all the others held. Each is for r²SCAN+rVV10's own states, and needn't suit a method whose value is between others.", "warnings": "The optimiser's points go through the program's interface for dynamics, which can warn of a trajectory's energy whenever the search jumps to an unrelated structure. A real change of electronic state at a given structure shows against its single point, and is then listed as a doubt."}, "known_errors": ["This sort of step missed our check against measurements. Against 3 measured activation energies of hydrides' and HCl's sticking on Si(001) and Ge(001), with zero-point terms added and the lowest of our mechanisms for each, r²SCAN+rVV10 was off by 0.33 eV on average (98% of their mean size), and too low in each. On the same structures the error was 0.26 eV (77%) in HSE06-D3(BJ), 0.21 eV (62%) in rev-vdW-DF2, 0.19 eV (57%) in RPBE. An apparent activation energy of sticking is only a rough measure of the saddle's energy from the gas.", "In 94 random steps of this kind, a second search with two to four times the tries found a path more than 0.1 eV lower, or one with no barrier, in 6, where barriers averaged 1.0 eV. Six slower ones hadn't ended, and neither search can find a mechanism that wasn't among its routes.", "On our structures, mostly of non-metals, VASP's single points repeated 133 of r²SCAN+rVV10's barriers to 0.008 eV on average (1% of their mean size), and 159 reaction energies to 0.012 eV (1%). A finer k-mesh moved such values by under 0.01 eV on average (under 1%), and by 0.17 eV at most.", "Energies are electronic ones, extrapolated to no smearing, with no zero-point, thermal or entropy terms and no spin–orbit coupling. They hold for this slab and coverage, and the slab's size wasn't varied for this case."], "reacting_bonds": {"site_and_mechanism": "NH₂ goes to the Al atom and H to the N atom", "bonds_to_form": ["N113–Al2", "H114–N6"], "bonds_to_break": ["N113–H114"]}, "outcome": "One saddle was found on the path.", "values": [{"quantity": "barrier", "definition": "The energy of the saddle less that of the adsorbed complex. The path itself starts 0.14 eV above the latter, and no barrier between those two was calculated.", "eV": {"r²SCAN+rVV10": 0.77, "HSE06-D3(BJ)": 0.78, "rev-vdW-DF2": 0.76, "RPBE": 0.73, "ωB97M-V": 0.87}, "agreement": "The slab's 4 methods with dispersion span 0.11 eV, or 14% of r²SCAN+rVV10's value.", "zero_point_term_to_add_eV": {"r²SCAN+rVV10": -0.15}}, {"quantity": "saddle's energy from the gas", "definition": "The energy of the saddle less that of the reactants apart. It's negative where the saddle lies below the gas's level.", "eV": {"r²SCAN+rVV10": -1.18, "HSE06-D3(BJ)": -1.18, "rev-vdW-DF2": -1.06, "RPBE": -0.65, "ωB97M-V": -1.03}, "agreement": "The slab's 4 methods with dispersion agree on the sign, and span 0.15 eV, or 13% of r²SCAN+rVV10's value. RPBE, without dispersion, has the same sign as r²SCAN+rVV10.", "zero_point_term_to_add_eV": {"r²SCAN+rVV10": -0.03}}, {"quantity": "reverse barrier", "definition": "The energy of the saddle less that of the path's end.", "eV": {"r²SCAN+rVV10": 1.34, "HSE06-D3(BJ)": 1.35, "rev-vdW-DF2": 1.27, "RPBE": 1.29, "ωB97M-V": 1.5}, "agreement": "The slab's 4 methods with dispersion span 0.23 eV, or 17% of r²SCAN+rVV10's value.", "zero_point_term_to_add_eV": {"r²SCAN+rVV10": -0.09}}, {"quantity": "adsorption energy", "definition": "The energy of the adsorbed complex less that of the reactants apart. It's negative where the gas binds, before it reacts. Only places near the reacting sites were searched.", "eV": {"r²SCAN+rVV10": -1.95, "HSE06-D3(BJ)": -1.96, "rev-vdW-DF2": -1.82, "RPBE": -1.37, "ωB97M-V": -1.89}, "agreement": "The slab's 4 methods with dispersion agree on the sign, and span 0.14 eV, or 7% of r²SCAN+rVV10's value. RPBE, without dispersion, has the same sign as r²SCAN+rVV10.", "zero_point_term_to_add_eV": {"r²SCAN+rVV10": 0.12}}, {"quantity": "reaction energy", "definition": "The energy of the path's end less that of the reactants apart. It's negative where the step releases energy. The product is the minimum in which this path ends, and may not be the lowest.", "eV": {"r²SCAN+rVV10": -2.52, "HSE06-D3(BJ)": -2.53, "rev-vdW-DF2": -2.33, "RPBE": -1.94, "ωB97M-V": -2.53}, "agreement": "The slab's 4 methods with dispersion agree on the sign, and span 0.20 eV, or 8% of r²SCAN+rVV10's value. RPBE, without dispersion, has the same sign as r²SCAN+rVV10.", "zero_point_term_to_add_eV": {"r²SCAN+rVV10": 0.06}}, {"quantity": "reaction energy to the lowest product found", "definition": "The same equation's energy, to the lowest product found, which DFT relaxed from a like state that this or another case had reached on the same face. This case's series take this value. In it Al2 is bonded to N22, N6, N23 and N113; N6 is bonded to H114, Al27, Al2 and Al26; N113 is bonded to H115, H116, Al2 and Al1; H114 is bonded to N6.", "eV": {"r²SCAN+rVV10": -2.75, "HSE06-D3(BJ)": -2.74, "rev-vdW-DF2": -2.59, "RPBE": -2.16, "ωB97M-V": -2.74}, "agreement": "The slab's 4 methods with dispersion agree on the sign, and span 0.16 eV, or 6% of r²SCAN+rVV10's value. RPBE, without dispersion, has the same sign as r²SCAN+rVV10."}], "rate_constants": {"about": "log₁₀ of rates in s⁻¹ over one saddle at one site, by harmonic transition-state theory. Each takes its method's energies, and r²SCAN+rVV10's quantum vibrations of the atoms that the zero-point terms cover, with those under 50 cm⁻¹ raised to that. The spread is that of the methods with dispersion. It isn't the whole error, since tunnelling, other paths, anharmonic motion and the other atoms' entropy are left out. None is given where a barrier is too low for the theory, or from a molecule that the method binds by under 3kT. They haven't been checked against measurements, and aren't rates of growth or etching.", "tables": [{"of": "From the adsorbed complex over the saddle. The molecule can desorb instead, so this doesn't rank gases by how readily they react.", "rates": [{"celsius": 1100, "log10_per_second": {"r²SCAN+rVV10": 11.0, "HSE06-D3(BJ)": 11.0, "rev-vdW-DF2": 11.1, "RPBE": 11.2, "ωB97M-V": 10.7}, "spread_in_decades": 0.4}, {"celsius": 1350, "log10_per_second": {"r²SCAN+rVV10": 11.4, "HSE06-D3(BJ)": 11.4, "rev-vdW-DF2": 11.5, "RPBE": 11.6, "ωB97M-V": 11.1}, "spread_in_decades": 0.4}, {"celsius": 1600, "log10_per_second": {"r²SCAN+rVV10": 11.7, "HSE06-D3(BJ)": 11.7, "rev-vdW-DF2": 11.7, "RPBE": 11.8, "ωB97M-V": 11.5}, "spread_in_decades": 0.2}]}, {"of": "Backwards from the path's end over the saddle.", "rates": [{"celsius": 1100, "log10_per_second": {"r²SCAN+rVV10": 7.9, "HSE06-D3(BJ)": 7.9, "rev-vdW-DF2": 8.2, "RPBE": 8.1, "ωB97M-V": 7.3}, "spread_in_decades": 0.9}, {"celsius": 1350, "log10_per_second": {"r²SCAN+rVV10": 8.6, "HSE06-D3(BJ)": 8.6, "rev-vdW-DF2": 8.8, "RPBE": 8.8, "ωB97M-V": 8.1}, "spread_in_decades": 0.7}, {"celsius": 1600, "log10_per_second": {"r²SCAN+rVV10": 9.1, "HSE06-D3(BJ)": 9.1, "rev-vdW-DF2": 9.3, "RPBE": 9.3, "ωB97M-V": 8.7}, "spread_in_decades": 0.6}]}]}, "states": {"about": "All of these are r²SCAN+rVV10's, unless a key names another method. An atom's number is its place in the cell, and a bonded neighbour is any atom within about 1.3 times the sum of the covalent radii, which at a saddle can be a mere contact. Energies count from the surface before the step, with any arriving gas far away. An imaginary wavenumber is from DFT's curvature along a direction that the optimiser's model gave, so its size is a lower limit. Stiff vibrations are the harmonic ones above 1300 cm⁻¹, of the atoms around the reacting bonds alone. A slab's gap and edges are those of the whole thin slab at its k-points, surface states and underside included, so they aren't the material's own. Those points omit Γ, so they can overstate even the slab's gap, and serve only to compare states. Where a molecule has no bound empty level, its LUMO is a state of its box. The dipole is the whole cell's, and is positive where its positive end is on top.", "in_order": [{"state": "the surface before the step", "is": "a minimum", "bonded_neighbours_Å": {"Al2": "N6 1.76, N22 1.84, N23 1.84", "N6": "Al2 1.76, Al26 1.83, Al27 1.83"}, "bader_charges_e": {"Al2": 2.43, "N6": -2.42}, "gap_eV": {"r²SCAN+rVV10": 3.45, "HSE06-D3(BJ)": 4.18}, "band_edges_from_the_vacuum_eV": {"r²SCAN+rVV10": {"highest_filled": -5.82, "lowest_empty": -2.37}, "HSE06-D3(BJ)": {"highest_filled": -6.3, "lowest_empty": -2.12}}, "dipole_e_Å": 0.98}, {"state": "the arriving gas", "is": "a molecule of NH₃", "lengths_Å": {"N113–H114": 1.01}, "stiff_vibrations_per_cm": [1670, 1671, 3473, 3592, 3595], "bonded_neighbours_Å": {"N113": "H114 1.01, H115 1.01, H116 1.01", "H114": "N113 1.01"}, "bader_charges_e": {"N113": -1.05, "H114": 0.35}, "homo_lumo_gap_eV": {"r²SCAN+rVV10": 6.23, "HSE06-D3(BJ)": 6.76}}, {"state": "the adsorbed complex", "is": "a minimum off the path, the lowest that was found with the gas whole, which may lie at another site", "energy_eV": -1.95, "lengths_Å": {"N113–H114": 1.06, "N113–Al2": 1.99, "H114–N14": 1.86}, "stiff_vibrations_per_cm": [1621, 1660, 2792, 3495, 3561], "bonded_neighbours_Å": {"Al2": "N6 1.79, N22 1.89, N23 1.89, N113 1.99", "N14": "Al10 1.77, Al18 1.85, Al19 1.85", "N113": "H116 1.02, H115 1.02, H114 1.06, Al2 1.99", "H114": "N113 1.06"}, "bader_charges_e": {"Al2": 2.5, "N14": -2.4, "N113": -1.32, "H114": 0.49, "sum over the atoms from the gas": -0.04}, "gap_eV": {"r²SCAN+rVV10": 3.13, "HSE06-D3(BJ)": 3.85}, "dipole_e_Å": 1.42}, {"state": "the path's start", "is": "a minimum", "energy_eV": -1.81, "lengths_Å": {"N113–Al2": 2.01, "H114–N6": 3.19, "N113–H114": 1.02}}, {"state": "the saddle", "is": "a saddle", "energy_eV": -1.18, "lengths_Å": {"N113–Al2": 1.92, "H114–N6": 1.42, "N113–H114": 1.27}, "angles_deg": {"H114–N113–Al2": 70, "N113–H114–N6": 138}, "imaginary_wavenumber_per_cm": 1312, "stiff_vibrations_per_cm": [1498, 1532, 1757, 3507, 3594], "bonded_neighbours_Å": {"Al2": "N22 1.86, N23 1.86, N6 1.87, N113 1.92, H114 1.90", "N6": "Al26 1.83, Al27 1.83, Al2 1.87", "N113": "H116 1.01, H115 1.01, H114 1.27, Al2 1.92", "H114": "N113 1.27, Al2 1.90"}, "bader_charges_e": {"Al2": 2.51, "N6": -2.32, "N113": -1.41, "H114": 0.48, "sum over the atoms from the gas": -0.16}, "gap_eV": {"r²SCAN+rVV10": 3.42, "HSE06-D3(BJ)": 4.15}, "dipole_e_Å": 1.25}, {"state": "the path's end", "is": "a minimum", "energy_eV": -2.52, "lengths_Å": {"N113–Al2": 1.8, "H114–N6": 1.02, "N113–H114": 2.75}, "stiff_vibrations_per_cm": [1554, 3442, 3561, 3656], "bonded_neighbours_Å": {"Al2": "N113 1.80, N23 1.90, N22 1.90, N6 1.92", "N6": "H114 1.02, Al26 1.88, Al27 1.88, Al2 1.92", "N113": "H115 1.01, H116 1.01, Al2 1.80", "H114": "N6 1.02"}, "bader_charges_e": {"Al2": 2.52, "N6": -2.03, "N113": -1.57, "H114": 0.35, "sum over the atoms from the gas": -0.48}, "gap_eV": {"r²SCAN+rVV10": 3.18, "HSE06-D3(BJ)": 4.01}, "dipole_e_Å": 1.04}]}, "structures": {"about": "Positions in Å of the reacting groups and the atoms that hold them, with the vacuum along +z. The slab is periodic in its plane, so two bonded atoms may be printed a cell apart. The minima and saddles are r²SCAN+rVV10's.", "the path's start": "Al2 4.66 2.56 13.71; N6 4.66 4.35 13.74; N22 3.11 1.86 12.88; N23 6.20 1.86 12.88; Al26 3.12 4.92 12.96; Al27 6.19 4.92 12.96; N113 4.65 1.74 15.54; H114 4.68 2.43 16.29; H115 5.44 1.09 15.64; H116 3.84 1.14 15.66", "the saddle": "Al2 4.66 2.50 13.70; N6 4.66 4.36 13.73; N22 3.11 1.86 12.88; N23 6.20 1.86 12.88; Al26 3.10 4.93 12.94; Al27 6.21 4.93 12.94; N113 4.66 2.70 15.61; H114 4.66 3.84 15.05; H115 5.47 2.50 16.17; H116 3.84 2.50 16.17", "the path's end": "Al2 4.66 2.42 13.84; N6 4.66 4.33 13.73; N22 3.12 1.87 12.86; N23 6.19 1.87 12.86; Al26 3.07 4.92 12.91; Al27 6.25 4.92 12.91; N113 4.67 2.01 15.59; H114 4.66 4.62 14.71; H115 4.65 2.65 16.37; H116 4.67 1.06 15.92"}, "run_times": ["relaxations with the learned potential PET-MAD and D3(BJ) (112 atoms): 51 s on 8 vCPUs (AMD EPYC).", "search for the step's paths with the learned potential PET-MAD and D3(BJ) (116 atoms): 2,140 s on 16 vCPUs (AMD EPYC).", "r²SCAN+rVV10 relaxation in our DFT code, with the learned potential PET-MAD choosing the steps, 6 runs (112 to 116 atoms): 39 to 118 s each on 16 vCPUs (AMD EPYC, Intel Xeon).", "r²SCAN+rVV10 single point in our DFT code, with a search for lower electronic states, 9 runs (112 to 116 atoms): 60 to 169 s each on 16 vCPUs (AMD EPYC, Intel Xeon, Intel Xeon 6975P-C, Intel Xeon Platinum 8488C).", "r²SCAN+rVV10 relaxation of a molecule in our DFT code, with the learned potential PET-MAD choosing the steps (4 atoms): 12 s on 8 vCPUs (AMD EPYC).", "r²SCAN+rVV10 single point of a molecule in our DFT code, with a search for lower electronic states (4 atoms): 13 s on 8 vCPUs (AMD EPYC).", "r²SCAN+rVV10 search for saddles and their ends in our DFT code, with the learned potential PET-MAD choosing the steps (116 atoms): 510 s on 16 vCPUs (AMD EPYC).", "search for the lowest product with the learned potential PET-MAD and D3(BJ) (116 atoms): 294 s on 16 vCPUs (Intel Xeon).", "rev-vdW-DF2 single point in our DFT code, with a search for lower electronic states, 2 runs (112 to 116 atoms): 50 to 101 s each on 16 vCPUs (AMD EPYC, Intel Xeon).", "RPBE single point in our DFT code, with a search for lower electronic states, 2 runs (112 to 116 atoms): 30 to 41 s each on 16 vCPUs (AMD EPYC).", "HSE06-D3(BJ) single point in our DFT code, with a search for lower electronic states (116 atoms): 18 s on one H100.", "ωB97M-V single point in our DFT code, with a search for lower electronic states (116 atoms): 42 s on one H100.", "rev-vdW-DF2 single point of a molecule in our DFT code, with a search for lower electronic states (4 atoms): 10 s on 8 vCPUs (AMD EPYC).", "RPBE single point of a molecule in our DFT code, with a search for lower electronic states (4 atoms): 6 s on 8 vCPUs (AMD EPYC).", "HSE06-D3(BJ) single point of a molecule in our DFT code, with a search for lower electronic states (4 atoms): 11 s on 8 vCPUs (AMD EPYC).", "ωB97M-V single point of a molecule in our DFT code, with a search for lower electronic states (4 atoms): 32 s on 8 vCPUs (AMD EPYC).", "HSE06-D3(BJ) single point in our DFT code, with a search for lower electronic states (112 atoms): 19 s on one H200.", "ωB97M-V single point in our DFT code, with a search for lower electronic states (112 atoms): 42 s on one H200.", "rev-vdW-DF2 single points on 3 structures in our DFT code, with a search for lower electronic states (116 atoms): 239 s on 16 vCPUs (Intel Xeon).", "RPBE single points on 3 structures in our DFT code, with a search for lower electronic states (116 atoms): 181 s on 16 vCPUs (AMD EPYC).", "HSE06-D3(BJ) single points on 3 structures in our DFT code, with a search for lower electronic states (116 atoms): 45 s on one H200.", "ωB97M-V single points on 3 structures in our DFT code, with a search for lower electronic states (116 atoms): 115 s on one H200.", "r²SCAN+rVV10 force constants by finite differences in our DFT code, 4 runs (112 to 116 atoms): 258 to 739 s each on 16 vCPUs (AMD EPYC).", "r²SCAN+rVV10 force constants by finite differences in our DFT code (4 atoms): 40 s on 8 vCPUs (AMD EPYC)."]}